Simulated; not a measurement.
{"formula": "CuPtF6", "space_group": "P-1", "property": "vacancy", "of": {"defect": "F vacancy", "site": ["F", "2i", 0.4204, 0.7032, 0.8703], "charge": 0}, "method": {"name": "r²SCAN supercell, relaxed in a fixed cell", "program": "dft", "known_error": "In 25 pure metals the vacancy's energy was 0.3 eV from the measured one on average and up to 1.1 eV off, and five vacancies other than O's in compounds with a gap were 0.2 to 1.1 eV too low; no alloy or metallic compound was checked, and of magnetic compounds only two oxides, whose O vacancies were 0.3 and 0.9 eV too high."}, "notes": ["It is in a ferromagnetic supercell of 112 atoms that repeats every 11.8 Å.", "In the compound the chemical potential of F is at most its element's, and wherever it is lower, the vacancy costs less by as much.", "Only the neutral defect was calculated, though in a crystal with a gap a charged one may cost less.", "An element's sites are numbered in the order in which the structure lists them.", "The values leave out spin–orbit coupling.", "The remaining notes are on the crystal's structure and ground state.", "r²SCAN can choose the wrong magnetic order, or give one to a crystal that really has none."], "caution": "The crystal's structure or ground state is in some doubt; see the notes after the results.", "values": {"formation_energy_with_its_atom_put_in_its_element_eV": 3.04, "the_same_with_no_atom_moved_eV": 3.3, "element_as": "F₂ molecules", "change_of_net_moment_muB": -1.0}, "structure": {"cell": {"a": 4.939, "b": 4.906, "c": 9.615, "alpha": 75.77, "beta": 75.9, "gamma": 60.15}, "sites": [["Cu", "1a", 0, 0, 0], ["Cu", "1h", 0.5, 0.5, 0.5], ["Pt", "2i", 0.2173, 0.2725, 0.2502], ["F", "2i", 0.053, 0.357, 0.8754], ["F", "2i", 0.1521, 0.7593, 0.6253], ["F", "2i", 0.1944, 0.5432, 0.3732], ["F", "2i", 0.2517, -0.0118, 0.1264], ["F", "2i", 0.4204, 0.7032, 0.8703], ["F", "2i", 0.4905, 0.9057, 0.3727]], "relaxed_in": "r²SCAN", "starting_structure": "a measured one from the Crystallography Open Database"}, "ground_state": {"method": "r²SCAN", "program": "dft", "energy_above_hull_meV_per_atom": 0, "magnetic_order": "ferromagnetic", "kind_of_order_is_decided_in_this_method": false}, "notes_on_the_results": {"notes": ["Of the sites that DFT relaxed, the cheapest is F5.", "Relaxing moves the nearest atoms: 1 Pt by 0.07 Å inwards; 1 Cu by 0.11 Å outwards.", "The crystal's gap in r²SCAN is 0.83 eV, and the vacancy leaves no level deep in it, and no free electrons or holes. Its empty levels lie down to about 0.1 eV under the conduction band, and its filled levels lie in the valence band or near it, so any electrons that it frees lie that low, which doesn't rule out a deep donor.", "A learned potential (PET-OMat) gave DFT its first guesses, and found no other low minimum by pushing the atoms around this vacancy. Also relaxed: F6, 0.08 eV higher (its largest move is F's 0.19 Å); F3, 0.09 eV higher (its largest move is F's 0.15 Å); F1 from the undistorted crystal, 0.22 eV higher (its largest move is F's 0.26 Å and its highest filled level lies about 0.2 eV above the valence band); F1 from its first guess, 0.27 eV higher; F4 from the undistorted crystal, 0.33 eV higher; F4 from its first guess, 0.37 eV higher; F2, 0.38 eV higher.", "The remaining notes are on the crystal's structure and ground state.", "The magnetic order is undecided, since the lowest states are too close to rank with confidence.", "Without a U, the gap in r²SCAN of a compound with moments on an open d shell can be several times too narrow."]}, "run_times": {"this_property": ["The learned potential PET-OMat, relaxations of a supercell with a vacancy (111 atoms, 6 defect positions): 3.2 min on 16 vCPUs (AMD EPYC).", "r²SCAN relaxation in a fixed cell, 9 runs (8 k-points, spin-polarised): from 2.3 min (111 atoms, 6 steps) to 5.6 min (111 atoms, 12 steps) on 16 vCPUs (AMD EPYC), summing to 33 min.", "r²SCAN single point, 11 runs (spin-polarised): from 12 s (16 atoms, 56 k-points) to 6.5 min (111 atoms, 36 k-points) on 16 vCPUs (AMD EPYC), summing to 30 min.", "Together these used 18 vCPU-hours.", "Its runs, timed or not, include those on the perfect crystal, but not any shared ones behind its element's energy."]}}